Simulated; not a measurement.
{"formula": "Hf2Zr8Ti", "space_group": "C2/m", "property": "electric field gradients and quadrupole couplings", "method": {"name": "r²SCAN", "program": "dft", "known_error": "In our tests on 74 crystals, none a known magnet or with a U, 83 quadrupole couplings lay typically 10% from the measured ones, but small ones can be far off, and in four salts with nearly degenerate d orbitals Fe's Mössbauer splittings were mostly 1.6 to 3 times too large."}, "notes": ["The gradients are for atoms at rest. Vzz is the tensor's principal value of largest size. A coupling is the size of eQVzz/h, for the isotope's tabulated quadrupole moment Q (Stone, IAEA, INDC(NDS)-0833, 2021). A site's number counts its element's sites in the structure's order.", "Spin–orbit coupling is left out, which can move the gradients at and beside Hf. In our tests it moved some heavy elements' by next to nothing, and Bi's in Bi₂Se₃ by over half.", "The gradients are those of the magnetic state, whose order, uneven filling of the orbitals or slight distortion can give a site a gradient or an asymmetry that the structure's symmetry forbids. Where it makes a site's atoms differ, the largest is given. An NQR line leaves out the hyperfine field of that order, which would split it.", "The remaining notes are on the crystal's structure and ground state.", "r²SCAN can give a metal moments that are too large, or that the real one lacks, and can choose the wrong order."], "caution": "Some of these results are doubtful; see the notes after them.", "structure": {"cell": {"a": 17.146, "b": 5.057, "c": 5.776, "beta": 86.46}, "sites": [["Hf", "4i", 0.4553, 0, 0.2706], ["Zr", "4i", 0.0771, 0, 0.3998], ["Zr", "4i", 0.1632, 0, 0.8634], ["Zr", "4i", 0.2613, 0, 0.3349], ["Zr", "4i", 0.3525, 0, 0.81], ["Ti", "2a", 0, 0, 0]], "relaxed_in": "r²SCAN", "starting_structure": "a calculated one from the Alexandria database"}, "values": {"sites": {"Hf": {"Vzz_1e21_V_per_m2": 6.61, "asymmetry": 0.86, "isotope": "177Hf", "quadrupole_coupling_size_MHz": 539, "highest_NQR_line_MHz": 106}, "Zr1": {"Vzz_1e21_V_per_m2": 4.37, "asymmetry": 0.34, "isotope": "91Zr", "quadrupole_coupling_size_MHz": 18.6, "highest_NQR_line_MHz": 5.46}, "Zr2": {"Vzz_1e21_V_per_m2": 4.6, "asymmetry": 0.31, "isotope": "91Zr", "quadrupole_coupling_size_MHz": 19.6, "highest_NQR_line_MHz": 5.77}, "Zr3": {"Vzz_1e21_V_per_m2": 6.58, "asymmetry": 0.67, "isotope": "91Zr", "quadrupole_coupling_size_MHz": 28.0, "highest_NQR_line_MHz": 7.82}, "Zr4": {"Vzz_1e21_V_per_m2": -6.66, "asymmetry": 0.74, "isotope": "91Zr", "quadrupole_coupling_size_MHz": 28.4, "highest_NQR_line_MHz": 7.83}, "Ti": {"Vzz_1e21_V_per_m2": 2.51, "asymmetry": 0.16, "Vzz_axis": "at 29° to its shortest bond (to Zr)", "isotope": "49Ti", "quadrupole_coupling_size_MHz": 15.0, "highest_NQR_line_MHz": 3.2}}}, "ground_state": {"method": "r²SCAN", "program": "dft", "energy_above_hull_meV_per_atom": 96, "magnetic_order": "antiferromagnetic"}, "notes_on_the_results": {"notes": ["At Hf, Zr1, Zr2, Zr3 and Zr4, a coarser mesh of k-points may change the gradient by up to a quarter, or by 0.04 × 10²¹ V/m² where it is small.", "Where the asymmetry is near 1, Vzz's sign and axis say little."]}, "run_times": {"this_property": ["r²SCAN single point with electric field gradients, 2 runs (22 atoms, spin-polarised): 2.6 min (196 k-points) and 5.6 min (378 k-points) on 16 vCPUs (Intel Xeon)."]}}